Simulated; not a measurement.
{"formula": "Cu2CdSnSe4", "space_group": "I-42m", "property": "surface energy and work function", "of": {"face": "(0 0 1)", "termination": "half a plane of Cu, with 2 Se at 1.26 Å beneath it as cut"}, "method": {"name": "r²SCAN on a slab", "program": "dft", "known_error": "In our r²SCAN tests, work functions were 0.2 eV too low on average and up to 0.7 (37 faces of 16 crystals), and five elements' mean surface energies within 21% of measurement; compounds' are untested."}, "notes": ["The surface stress is rough: in our test on one face of a metal, it went from 0.8 to 1.9 N/m with the mesh and the thickness.", "The cut leaves half of one plane on each side, and a face that ends in a whole plane can have very different values.", "The cut breaks 11.7 Cu–Se (2.42 Å) bonds per nm², for the two new faces together.", "The slab is bare and stoichiometric. A learned potential (PET-OMat) chose its cut and starting positions, from which r²SCAN relaxed it. A reconstruction may have been missed, and no other thickness was tried.", "The values leave out spin–orbit coupling.", "The remaining notes are on the crystal's structure and ground state.", "r²SCAN puts Cu's and Ag's filled d levels too high, so such a compound's gap is typically 0.6 to 1.1 eV too narrow, and can close."], "caution": "Some of these results are doubtful; see the notes after them.", "structure": {"cell": {"a": 5.853, "c": 11.466}, "sites": [["Cu", "4d", 0, 0.5, 0.25], ["Cd", "2a", 0, 0, 0], ["Sn", "2b", 0, 0, 0.5], ["Se", "8i", 0.2441, 0.2441, 0.3595]], "relaxed_in": "r²SCAN", "starting_structure": "a measured one from the Crystallography Open Database", "slab": {"atoms": 24, "thickness_A": 17.2, "surface_cell": {"a": 5.85, "b": 5.85, "gamma": 90.0}}}, "values": {"surface_energy_J_per_m2": 0.27, "work_function_eV": null, "tensile_surface_stress_averaged_over_directions_N_per_m": 0.1, "outer_atoms_move_out_from_slab_middle_A": {"Cu": -1.2}}, "ground_state": {"method": "r²SCAN", "program": "dft", "energy_above_hull_meV_per_atom": 7, "magnetic_order": "none"}, "notes_on_the_results": {"notes": ["The crystal has next to no gap, but the slab has one of 0.46 eV, and its Fermi level is taken at the middle of that. So its levels are unreliable, and aren't given as values.", "Relaxing moves Cu atoms by up to 1.2 Å, so the values are of a face that has rearranged, and may no longer end as it was cut.", "The atoms of so soft a crystal can stay where the learned potential left them, with forces under the limit, so the outer atoms' moves are unsure."]}, "run_times": {"this_property": ["The learned potential PET-OMat, screening and relaxations of candidate slabs, 3 runs (at most 112 atoms): from 26 s (1 face) to 2.8 min (13 faces) on 16 vCPUs, summing to 4.1 min.", "r²SCAN relaxation in a fixed cell, 3 runs (cell with vacuum): from 2.8 min (24 atoms, 49 k-points, 4 steps) to 55 min (48 atoms, 21 k-points, 6 steps) on 16 vCPUs (AMD EPYC), summing to 61 min.", "r²SCAN single point, 4 runs: from 55 s (24 atoms, 64 k-points, cell with vacuum) to 8.7 min (48 atoms, 50 k-points, cell with vacuum) on 16 vCPUs (AMD EPYC), summing to 13 min.", "r²SCAN single point, 2 runs (8 atoms): 1.9 min (1,024 k-points) and 3.3 min (1,200 k-points) on 4 vCPUs (Intel Xeon).", "r²SCAN single point with band energies, 2 runs (cell with vacuum): 2.5 min (24 atoms, 100 k-points, bands at 28 k-points) and 22 min (48 atoms, 50 k-points, bands at 18 k-points) on 16 vCPUs.", "Together these used 28 vCPU-hours.", "These runs were for 3 cuts of its faces together."]}}